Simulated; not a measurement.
{"formula": "Mg4CdS5", "space_group": "I-4m2", "property": "point defect", "of": {"defect": "S vacancy", "site": ["S", "4f", 0, 0.5, 0.054]}, "method": {"name": "DD-RSH-CAM supercell at one k-point, with the atoms held where r²SCAN left them after a search in PBEsol, and corrected for its size", "program": "VASP 6.6.1, with our DFT code for the band gap and the permittivities, and pydefect 0.10.1 for the correction", "known_error": "Seven anion vacancies' levels were 0.2 eV from measured ones on average."}, "notes": ["The remaining notes are on the crystal's structure and ground state.", "The gap in r²SCAN is typically 20 to 30% too narrow, by our tests."], "structure": {"cell": {"a": 4.037, "c": 28.479}, "sites": [["Mg", "4e", 0, 0, 0.2009], ["Mg", "4e", 0, 0, 0.3974], ["Cd", "2a", 0, 0, 0], ["S", "2c", 0, 0.5, 0.25], ["S", "4f", 0, 0.5, 0.054], ["S", "4f", 0, 0.5, 0.6518]], "relaxed_in": "r²SCAN", "starting_structure": "a calculated one, made by putting other elements into a structure from the Materials Project or the Crystallography Open Database and relaxing it with the learned potential PET-OMat"}, "values": {"host_band_gap_eV": 4.72, "stable_charges": [2, 0, -1], "transition_levels": [{"charges": "+2/0", "above_valence_band_eV": 2.49, "below_conduction_band_eV": 2.24}, {"charges": "0/-1", "above_valence_band_eV": 4.54, "below_conduction_band_eV": 0.19}]}, "ground_state": {"method": "r²SCAN", "program": "our DFT code", "energy_above_hull_meV_per_atom": 27, "magnetic_order": "none"}, "notes_on_the_results": {"notes": ["Charges from +2 to −2 were calculated, in a supercell of 90 atoms whose images lie 12.1 Å apart. There, at one mean-value k-point, away from Γ, VASP relaxed 15 defect structures with PBEsol, and then, with r²SCAN, the best at each charge that the defect held. A relaxation stops, often at its first step in the second functional, once it is predicted to gain under 4 meV more in the first or 8 meV in the second, and that gain is counted. One that runs out of steps may have up to 50 meV left. The size correction (after Kumagai and Oba) uses a static permittivity of 6.7 to 6.8 by axis. Of three sites it is on the one that is lowest at a charge of +2, by 0.37 and 0.45 eV in PBEsol. Its other charges were started only there, and on another site its levels may differ.", "VASP then ran DD-RSH-CAM on five of the defect's structures and on the perfect cell, with the atoms held. Those are the states that were stable in r²SCAN or might become so, and the hybrid hasn't tested any other charge. The valence-band top is the perfect cell's highest level, moved by r²SCAN's step from its k-point to the true top, and the gap of 4.7 eV is DD-RSH-CAM's by our DFT code. DD-RSH-CAM's share of exact exchange falls from 100% at short range to 25% at long range, which is the inverse of the crystal's electronic permittivity, and is half way between at 0.4 Å.", "As the Fermi level rises through the gap, the defect's charge goes from +2 to 0, then −1. (+2/0) lies 2.49 eV above the valence-band top and 2.24 eV below the conduction-band bottom. It takes more than one electron at once (negative U), and there the charge +1 lies 0.25 eV higher. (0/−1) lies 4.54 eV above the valence-band top and 0.19 eV below the conduction-band bottom.", "Counting from the valence-band top, the study from r²SCAN's energies, in HSE06's gap of 3.7 eV, has (+2/0) at 1.63 eV; (0/−1) at 3.72 eV. That puts (+2/0) 2.10 eV and (0/−1) 0.01 eV below HSE06's conduction-band bottom.", "At a charge of +2, its 2 nearest Mg (at first 2.45 Å away) move about 0.65 Å outwards, and its 2 nearest Cd (at first 2.54 Å away) move about 0.65 Å outwards. At a charge of 0, its 2 nearest Mg (at first 2.45 Å away) move by under 0.05 Å on average, and its 2 nearest Cd (at first 2.54 Å away) move about 0.6 Å inwards. At a charge of −1, with one unpaired electron and 44% of the atoms' spin on two Cd, its 2 nearest Mg (at first 2.45 Å away) move about 0.15 Å inwards, and its 2 nearest Cd (at first 2.54 Å away) move about 0.7 Å inwards.", "The remaining notes are on the crystal's structure and ground state.", "Another structure of this formula, one from Alexandria in space group P3m1, lies 6 meV per atom below the crystal."]}, "run_times": {"this_property": ["Our DFT code, r²SCAN DFPT permittivity and Born charges with their ground state (10 atoms, 49 k-points, further k-points of its own for the field's response): 43 s on 4 vCPUs (AMD EPYC).", "Our DFT code, RPA@r²SCAN dielectric matrix at one q-point with its ground state (10 atoms, 9 k-points, 968 empty bands, 150 eV screening cutoff): 48 s on 16 vCPUs (AMD EPYC).", "Our DFT code, DD-RSH-CAM single point (10 atoms, 25 k-points): 28 s on 16 vCPUs (AMD EPYC).", "Our DFT code, r²SCAN single point (10 atoms, 49 k-points): 7 s on 4 vCPUs (AMD EPYC).", "Our DFT code, HSE06 single point (10 atoms, 25 k-points): 17 s on 16 vCPUs (AMD EPYC).", "Our DFT code, r²SCAN single point with band energies (10 atoms, 81 k-points, bands at 4 k-points): 8 s on 4 vCPUs (AMD EPYC).", "Our DFT code, r²SCAN DFPT Γ-point phonons, permittivity and Born charges with their ground state (10 atoms, 49 k-points, further k-points of its own for the field's response): 24 s on 16 vCPUs (AMD EPYC).", "pydefect, finite-size charge corrections, 20 runs: 2 to 4 s each on 4 vCPUs, summing to 50 s.", "Its runs, timed or not, include those on the perfect crystal, and the semilocal search for the defect's structures."]}}